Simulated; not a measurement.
{"formula": "Fe5Co2", "space_group": "P-1", "property": "magnetic moments under pressure", "method": {"name": "r²SCAN, from cells of slightly less and more volume with the shape and atoms relaxed, at 0 K", "program": "dft", "known_error": "In our tests of r²SCAN on three strongly magnetic metals, the net moment's fall with pressure was within 12% of the measured one in two of them, but three times too small in YFe₂, and in 29 crystals whose d ln m/d ln V was 1 or more, another meta-GGA found no magnetic order in half, and typically differed by a factor of two in the rest."}, "notes": ["The remaining notes are on the crystal's structure and ground state.", "r²SCAN puts the magnetic metals Cr, Fe and Co too low in energy beside many of their compounds, so one that has been made can seem unstable, most of all where that element is among its competing phases.", "r²SCAN can give a metal moments that are too large, or that the real one lacks, and can choose the wrong order."], "structure": {"cell": {"a": 2.467, "b": 6.182, "c": 6.176, "alpha": 118.27, "beta": 97.43, "gamma": 97.76}, "sites": [["Fe", "1a", 0, 0, 0], ["Fe", "2i", 0.1543, 0.5718, 0.8584], ["Fe", "2i", 0.4293, 0.7169, 0.5708], ["Co", "2i", 0.286, 0.143, 0.7143]], "relaxed_in": "r²SCAN", "starting_structure": "a calculated one from the Alexandria database"}, "values": {"log_moment_slope_with_log_volume": 0.45, "hydrostatic_bulk_modulus_GPa": 195}, "ground_state": {"method": "r²SCAN", "program": "dft", "energy_above_hull_meV_per_atom": 43, "magnetic_order": "ferromagnetic"}, "notes_on_the_results": {"notes": ["With 2% less and more volume (steps of 0.02 in ln V), and the shape and atoms relaxed, in the same magnetic order, the pressure changes by +4.09 and −3.71 GPa, which is a bulk modulus of 195 GPa. Each 1% of volume changes a by 0.34%, b by 0.34% and c by 0.33%, and the angles too.", "The integral of the spin density's size, which is 2.74 μB per atom, changes by −0.90% when squeezed and by +0.90% when stretched, so d ln m/d ln V is 0.45. The net moment changes by −0.109 and +0.109 μB per formula unit.", "The remaining notes are on the crystal's structure and ground state.", "The crystal lies 43 meV per atom above another structure of this formula, one from Alexandria in space group R-3m."]}, "run_times": {"this_property": ["r²SCAN relaxation in a fixed cell, 11 runs (7 atoms, 1,280 k-points, spin-polarised): from 35 s to 1.9 min (both of those: 3 steps) on 16 vCPUs, summing to 14 min."]}}